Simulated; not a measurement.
{"formula": "CaMgPBr", "space_group": "R-3m", "property": "orbital make-up of the electronic states", "method": {"name": "r²SCAN+rVV10, with Löwdin's projections of the states", "program": "our DFT code", "known_error": "In our tests on 61 crystals, our DFT code and VASP agreed within 0.05 eV on a centre and 1 point on a share nine times in ten, but another choice of orbitals often changes a share by 10 to 60% of itself, and typically moves a centre by 0.1 eV, or by 0.3 for an early metal's d and 0.7 for a metal's p."}, "notes": ["Our DFT code projects the states on free atoms' orbitals, made orthogonal by Löwdin's method, and our own script averages over energy, so counts and shares are approximate.", "A shell's centre is the mean energy of the middle 80% of its filled states, over all its element's atoms, and its marks are the means around their 10% and 90% points. Its count includes its share of the bonds, so a formally empty shell has one too.", "Energies are from the valence-band top, and states are counted down to −17 eV. A shell may have gaps between its marks, so its centre is a mean and needn't be a level. Weight in a distant band can pull a mark far out, and the centre too.", "The shares of the highest filled and the lowest empty state are means over any states that are degenerate with them. Those within 0.3 eV can differ, since a flatter band nearby can outweigh that state.", "The empty d shell of Ca is projected on for the shares, and not for the counts.", "The d shell of Ca is wide enough to take in part of the neighbours' states, so its weight in the filled states can be too high.", "These states are calculated without spin–orbit coupling, which would split Br 4p.", "The remaining notes are on the crystal's structure and ground state.", "The gap in r²SCAN+rVV10 is typically 20 to 30% too narrow, by our tests."], "caution": "Some of these results are doubtful; see the notes after them.", "structure": {"cell": {"a": 4.222, "c": 39.489}, "sites": [["Ca", "6c", 0, 0, 0.0881], ["Mg", "6c", 0, 0, 0.3097], ["P", "6c", 0, 0, 0.3767], ["Br", "6c", 0, 0, 0.206]], "relaxed_in": "r²SCAN+rVV10", "starting_structure": "a calculated one from the Alexandria database"}, "values": {"filled_shells": {"P 3p": {"electrons_per_atom": 5.0, "centre_eV": -1.46, "lower_mark_eV": -3.2, "upper_mark_eV": -0.4}, "Br 4p": {"electrons_per_atom": 5.7, "centre_eV": -2.75, "lower_mark_eV": -3.5, "upper_mark_eV": -2.1}}, "shares_within_0.3_eV_of_the_valence_band_top_percent": {"P 3p": 86, "Ca 3d": 7, "Br 4p": 5, "the rest": 3}, "shares_within_0.3_eV_of_the_conduction_band_bottom_percent": {"Ca 3d": 47, "P 3p": 3, "Br 4p": 2, "the rest": 48}, "shares_of_the_highest_filled_state_percent": {"P 3p": 89, "Ca 3d": 6, "Br 4p": 4, "the rest": 2}, "shares_of_the_lowest_empty_state_percent": {"Ca 3d": 49, "Br 4p": 2, "P 3p": 2, "the rest": 47}}, "ground_state": {"method": "r²SCAN+rVV10", "program": "our DFT code", "energy_above_hull_meV_per_atom": 3, "magnetic_order": "none"}, "notes_on_the_results": {"notes": ["The rest of the states lies in shells that aren't named, such as most elements' outer s, or in no orbital, as between the atoms. At the conduction-band bottom it is so large that the named shells are a poor description. Most metals' empty p shells aren't projected on, so their neighbours' counts and shares take in part of that weight."]}, "run_times": {"this_property": ["Our DFT code, r²SCAN+rVV10 single point with density of states, 2 runs (8 atoms, 7×7×7 k-mesh, 15×15×15 k-mesh for the density of states): 22 to 23 s each on 16 vCPUs (Intel Xeon).", "Of these, the runs added for the analysis of the shells (methods run: r²SCAN+rVV10) used 5.9 vCPU-minutes.", "Of these, the runs added for the analysis of the band edges (methods run: r²SCAN+rVV10) used 6.1 vCPU-minutes.", "A calculation may also rest on runs that weren't added for it."]}}